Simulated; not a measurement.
{"formula": "Sr2Cu2S3", "space_group": "C2/m", "property": "elastic stiffness", "method": {"name": "r²SCAN, from the stresses under strains of about 1% with the atoms relaxed, at 0 K", "program": "dft", "known_error": "In our tests of r²SCAN on semiconductors and insulators without moments, the bulk modulus was typically 6% from the measured one (167 crystals), and the shear modulus 4%, mostly too high (57)."}, "notes": ["The constants are the independent ones, in Voigt's notation, with x along a and y in the plane of a and b.", "The first three moduli are a polycrystal's, as Hill's means of Reuss's and Voigt's bounds, and they give the sound speeds and the Debye temperature. The hydrostatic bulk modulus is a single crystal's, in the limit of zero pressure. The minimum conductivity is Cahill's estimate of what vibrations alone would carry in the same solid fully disordered, at high temperature, and isn't the crystal's.", "An elastically stable crystal can still have unstable vibrations.", "The remaining notes are on the crystal's structure and ground state.", "r²SCAN puts Cu's and Ag's filled d levels too high, so such a compound's gap is typically 0.6 to 1.1 eV too narrow, and can close."], "caution": "Some of these results are doubtful; see the notes after them.", "values": {"bulk_modulus_GPa": 39.8, "shear_modulus_GPa": 24.0, "young_modulus_GPa": 59.9, "poisson_ratio": 0.25, "elastically_stable": true, "elastic_constants_GPa": {"C11": 76.1, "C12": 34.0, "C13": 23.6, "C22": 137, "C23": 17.9, "C33": 75.7, "C44": 12.3, "C55": 18.6, "C66": 41.5, "C15": -15.9, "C25": -6.5, "C35": -20.3, "C46": -1.0}, "density_g_per_cm3": 4.21, "hydrostatic_bulk_modulus_GPa": 30.6, "bulk_modulus_bounds_GPa": [30.6, 48.9], "shear_modulus_bounds_GPa": [19.3, 28.7], "universal_anisotropy_index": 3.0, "bulk_over_shear_modulus": 1.66, "young_moduli_along_x_y_z_GPa": [56.2, 121, 52.4], "linear_compressibilities_along_x_y_z_per_TPa": [12.8, 3.38, 16.5], "longitudinal_sound_speed_km_per_s": 4.13, "transverse_sound_speed_km_per_s": 2.39, "mean_sound_speed_km_per_s": 2.65, "debye_temperature_K": 280, "minimum_lattice_thermal_conductivity_W_per_m_K": 0.62}, "structure": {"cell": {"a": 13.394, "b": 4.05, "c": 6.019, "beta": 105.86}, "sites": [["Sr", "4i", 0.3439, 0, 0.7997], ["Cu", "4i", 0.0948, 0, 0.7292], ["S", "2a", 0, 0, 0], ["S", "4i", 0.3328, 0, 0.3038]], "relaxed_in": "r²SCAN", "starting_structure": "a calculated one from the Alexandria database"}, "ground_state": {"method": "r²SCAN", "program": "dft", "energy_above_hull_meV_per_atom": 64, "magnetic_order": "none"}, "notes_on_the_results": {"notes": ["The crystal is so anisotropic that its polycrystal's moduli are only a rough guide."]}, "run_times": {"this_property": ["r²SCAN relaxation in a fixed cell for the elastic constants, 9 runs (7 atoms, 135 k-points): from 7 s (1 step) to 13 s (4 steps) on 16 vCPUs (AMD EPYC), summing to 92 s."]}}